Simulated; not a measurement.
{"formula": "La2Th5O13", "space_group": "R3m", "property": "relaxed structure and formation energy", "method": {"name": "r²SCAN", "program": "our DFT code", "known_error": "On oxides and halides in our tests, it missed measured formation enthalpies by 0.07 eV per atom and volumes by 1% on average. Its competing phases and elements may have used any of our builds. Put on one zero, their energies agreed within 0.13 meV per atom in nine of ten, but about one magnetic run in fifty ended in another state."}, "notes": ["A learned potential took the relaxation's first steps, and DFT finished it. No distortion of lower symmetry was looked for, except any that an order of spins or orbitals brings, so the crystal may be unstable against one.", "The values with spin–orbit coupling rest on a further run, with no atom moved. All the others leave it out. In our tests on ThN and ThTe, the coupling raised the formation energy by 0.01 eV per atom in our DFT code, but by 0.06 and 0.03 in VASP.", "The hull is built from a list of measured and predicted phases of these elements, in the same method. Most of those were relaxed by a learned potential and then loosely by DFT, which in a few left the potential's cell as it was.", "In our tests the cohesive energies of Th to Cm missed by up to 1 eV per atom.", "A label such as La1 counts that element's sites, in the structure's order.", "The formation energy is relative to double hcp La, fcc Th and O₂ molecules.", "Our list of phases has no other structure of this formula, so none was compared.", "The relaxed crystal is itself among the listed phases, one from the Materials Project.", "Thorium has no stable isotope, so this crystal is radioactive.", "The gap in r²SCAN is typically 20 to 30% too narrow, by our tests."], "values": {"formation_energy_eV_per_atom": -4.033, "energy_above_hull_meV_per_atom": 33, "cohesive_energy_eV_per_atom": 7.76, "band_gap_eV": 2.65, "gap_is_direct": false, "least_direct_gap_eV": 3.08, "density_g_per_cm3": 8.76, "volume_Å3_per_atom": 15.61, "magnetic_order": "none", "formation_energy_with_spin_orbit_eV_per_atom": -4.032, "band_gap_with_spin_orbit_eV": 2.58, "least_direct_gap_with_spin_orbit_eV": 3.03, "dimensions_of_bonding": 3, "is_polar": true, "nearest_neighbours_Å": {"La–O": 2.23, "Th–O": 2.36}, "neighbours": {"La1": "7 O (3 at 2.41, 1 at 2.42 and 3 at 2.66 Å)", "La2": "5 O (1 at 2.23, 3 at 2.36 and 1 at 2.46 Å) [distorted LaO₅ trigonal bipyramid]", "Th1, Th2, Th3, Th4 and Th5": "8 O at 2.36 to 2.69 Å [ThO₈ cube]", "O1 and O4": "3 Th at 2.41 to 2.43 Å and 1 La at 2.42 to 2.46 Å", "O2, O3, O6, O7, O8, O11, O12 and O13": "4 Th at 2.36 to 2.47 Å", "O5": "4 La (1 at 2.23 and 3 at 2.66 Å)", "O9": "3 La at 2.36 Å and 1 Th at 2.69 Å", "O10": "1 Th at 2.40 Å and 3 La at 2.41 Å"}, "shortest_distances_of_other_pairs_Å": {"La–Th": 3.9, "Th–Th": 3.95, "La–La": 3.97}, "lowest_mixture_of_other_formulas": [{"formula": "ThO2", "space_group": "Fm-3m", "share_of_atoms": 0.75, "formation_energy_eV_per_atom": -4.194, "structure_is_from": "the Materials Project"}, {"formula": "La2O3", "space_group": "P-3m1", "share_of_atoms": 0.25, "formation_energy_eV_per_atom": -3.683, "structure_is_from": "the Materials Project"}], "energy_above_that_mixture_meV_per_atom": 33}, "structure": {"cell": {"a": 3.965, "c": 68.776}, "sites": [["La", "3a", 0, 0, 0], ["La", "3a", 0, 0, 0.2812], ["Th", "3a", 0, 0, 0.1399], ["Th", "3a", 0, 0, 0.4262], ["Th", "3a", 0, 0, 0.567], ["Th", "3a", 0, 0, 0.7126], ["Th", "3a", 0, 0, 0.8536], ["O", "3a", 0, 0, 0.0351], ["O", "3a", 0, 0, 0.1053], ["O", "3a", 0, 0, 0.1758], ["O", "3a", 0, 0, 0.2454], ["O", "3a", 0, 0, 0.3135], ["O", "3a", 0, 0, 0.3916], ["O", "3a", 0, 0, 0.4621], ["O", "3a", 0, 0, 0.5327], ["O", "3a", 0, 0, 0.6061], ["O", "3a", 0, 0, 0.6777], ["O", "3a", 0, 0, 0.7485], ["O", "3a", 0, 0, 0.8189], ["O", "3a", 0, 0, 0.8892]], "relaxed_in": "r²SCAN", "before_relaxation": {"source": "a calculated one from the Materials Project", "space_group": "R3m", "cell": {"a": 3.978, "c": 68.939}, "sites": [["La", "3a", 0, 0, 0], ["La", "3a", 0, 0, 0.2821], ["Th", "3a", 0, 0, 0.14], ["Th", "3a", 0, 0, 0.4259], ["Th", "3a", 0, 0, 0.5681], ["Th", "3a", 0, 0, 0.7122], ["Th", "3a", 0, 0, 0.8542], ["O", "3a", 0, 0, 0.0347], ["O", "3a", 0, 0, 0.1051], ["O", "3a", 0, 0, 0.1764], ["O", "3a", 0, 0, 0.2466], ["O", "3a", 0, 0, 0.3143], ["O", "3a", 0, 0, 0.3912], ["O", "3a", 0, 0, 0.4622], ["O", "3a", 0, 0, 0.5336], ["O", "3a", 0, 0, 0.6075], ["O", "3a", 0, 0, 0.6775], ["O", "3a", 0, 0, 0.7481], ["O", "3a", 0, 0, 0.8193], ["O", "3a", 0, 0, 0.8904]]}}, "notes_on_the_results": {"notes": ["Through its 7 O, La1 shares edges with 6 La and 3 Th, and corners with 3 La. Through its 5 O, La2 shares edges with 3 Th, and corners with 9 La (La–O–La 114 to 121°). Through their 8 O, Th1, Th2 and Th5 each share edges with 12 Th. Through their 8 O, Th3 and Th4 each share edges with 3 La and 9 Th.", "No moments survive from a start with parallel spins.", "The band gap is indirect, from a point near k = (0.27, 0.27, 1) to Γ. The least direct gap lies at Γ. Here k is in the reciprocal axes of the conventional cell."]}, "run_times": {"relaxation_and_ground_state": ["The learned potential PET-MAD, first guess at the structure, which DFT may not use (20 atoms): 10 s on 4 vCPUs (Intel Xeon).", "Our DFT code, r²SCAN single point (20 atoms, 49 k-points, spin-polarised): 13 s on 16 vCPUs (AMD EPYC).", "Our DFT code, r²SCAN single point, 2 runs (20 atoms): 10 s (25 k-points) and 35 s (169 k-points) on 4 vCPUs.", "Our DFT code, r²SCAN relaxation (20 atoms, 49 k-points, 10 steps): 30 s on 4 vCPUs (AMD EPYC 9R45).", "Our DFT code, r²SCAN single point with band energies (20 atoms, 49 k-points, bands at 42 k-points): 44 s on 4 vCPUs (AMD EPYC).", "Our DFT code, r²SCAN single point with band energies (20 atoms, 49 k-points, bands at 50 k-points): 19 s on 16 vCPUs (AMD EPYC).", "Our DFT code, r²SCAN+SOC single point with band energies (20 atoms, 25 k-points, bands at 11 k-points): 48 s on 4 vCPUs (Intel Xeon 6975P-C).", "Together these used 20 vCPU-minutes."]}}